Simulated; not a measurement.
{"formula": "RbPbCuCl4", "space_group": "P2_1/m", "property": "relaxed structure and formation energy", "method": {"name": "r²SCAN+rVV10", "program": "dft"}, "notes": ["The values with spin–orbit coupling rest on a further run, with no atom moved. All the others leave it out. In our tests on four compounds of Pb, formation energies lay 0.12 eV per atom below measured enthalpies on average without the coupling, and 0.03 below with it.", "The hull is built from a list of measured and predicted phases of these elements, in the same method. Most of those were relaxed by a learned potential and then loosely by DFT, which in a few left the potential's cell as it was.", "In our tests the cohesive energies of 22 transition metals missed by 0.4 eV per atom on average, and a compound carries its elements' errors in proportion.", "Without spin–orbit coupling, which lowers free atoms of Tl, Pb, Bi and Po, the cohesive energy is too high.", "A label such as Cl1 counts that element's sites, in the structure's order.", "The formation energy is relative to bcc Rb, fcc Pb, fcc Cu and Cl₂ molecules.", "Our list of phases has no other structure of this formula, so none was compared.", "r²SCAN binds monovalent Cu in halides too weakly against divalent Cu and the metal, by 0.3 to 0.5 eV for each Cu atom in our tests against measurement. So it makes the real CuCl, CuBr and CuI unstable, and halides with less Cu too stable.", "r²SCAN+rVV10 puts Cu's and Ag's filled d levels too high, so such a compound's gap is typically 1 to 2 eV too narrow, and can close.", "With spin–orbit coupling a gap in r²SCAN+rVV10 is usually too narrow, so it needn't be nearer the real one than the gap without."], "structure": {"cell": {"a": 6.218, "b": 6.873, "c": 9.192, "beta": 111.85}, "sites": [["Rb", "2e", 0.2578, 0.25, 0.4426], ["Pb", "2e", 0.2776, 0.25, 0.9483], ["Cu", "2e", 0.7671, 0.25, 0.823], ["Cl", "2e", 0.8782, 0.25, 0.6209], ["Cl", "2e", 0.9172, 0.25, 0.0849], ["Cl", "4f", 0.4802, 0.5048, 0.7766]], "relaxed_in": "r²SCAN+rVV10", "before_relaxation": {"source": "a calculated one from the Alexandria database", "space_group": "P2_1/m", "cell": {"a": 6.537, "b": 7.163, "c": 9.147, "beta": 109.98}, "sites": [["Rb", "2e", 0.2446, 0.25, 0.4409], ["Pb", "2e", 0.2757, 0.25, 0.9497], ["Cu", "2e", 0.7226, 0.25, 0.8204], ["Cl", "2e", 0.9068, 0.25, 0.6458], ["Cl", "2e", 0.9363, 0.25, 0.0815], ["Cl", "4f", 0.4848, 0.5062, 0.7808]]}}, "values": {"formation_energy_eV_per_atom": -1.46, "energy_above_hull_meV_per_atom": 29, "cohesive_energy_eV_per_atom": 3.36, "band_gap_eV": 2.79, "gap_is_direct": false, "least_direct_gap_eV": 2.82, "density_g_per_cm3": 4.54, "volume_Å3_per_atom": 26.04, "magnetic_order": "none", "formation_energy_with_spin_orbit_eV_per_atom": -1.417, "band_gap_with_spin_orbit_eV": 2.16, "least_direct_gap_with_spin_orbit_eV": 2.21, "dimensions_of_bonding": 3, "is_polar": false, "nearest_neighbours_Å": {"Cu–Cl": 2.21, "Pb–Cl": 2.94, "Rb–Cl": 3.18}, "neighbours": {"Rb": "9 Cl at 3.18 to 3.59 Å", "Pb": "6 Cl (4 at 2.94, 1 at 2.95 and 1 at 3.11 Å) and 1 Cu at 2.95 Å [PbCl₆ trigonal prism; 3 more Cl at 3.62 to 3.70 Å]", "Cu": "4 Cl (1 at 2.21, 1 at 2.23 and 2 at 2.42 Å) and 1 Pb at 2.95 Å [CuCl₄, with angles of 93, 100, 107 and 140°]", "Cl1": "1 Cu at 2.21 Å, 1 Pb at 3.11 Å and 4 Rb (1 at 3.34, 2 at 3.54 and 1 at 3.59 Å)", "Cl2": "1 Cu at 2.23 Å, 1 Pb at 2.95 Å and 1 Rb at 3.18 Å", "Cl3": "1 Cu at 2.42 Å, 2 Pb at 2.94 Å and 2 Rb at 3.35 and 3.46 Å"}, "shortest_distances_of_other_pairs_Å": {"Rb–Cu": 3.74}, "lowest_mixture_of_other_formulas": [{"formula": "RbPb2Cl5", "space_group": "P2_1/c", "share_of_atoms": 0.571, "formation_energy_eV_per_atom": -1.698, "structure_is_by_analogy": true}, {"formula": "RbCuCl3", "space_group": "I4/mcm", "share_of_atoms": 0.357, "formation_energy_eV_per_atom": -1.451, "structure_is_from": "the Materials Project"}, {"formula": "Cu", "share_of_atoms": 0.071}], "energy_above_that_mixture_meV_per_atom": 29}, "notes_on_the_results": {"notes": ["DFT reaches this structure both by itself and after a learned potential has taken the relaxation's first steps. No distortion of lower symmetry was looked for, except any that an order of spins or orbitals brings, so the crystal may be unstable against one.", "Through its 6 Cl, Pb shares edges with 2 Pb and 2 Cu, and corners with 2 Cu. Through its 4 Cl, Cu shares edges with 2 Pb, and corners with 2 Pb. That count leaves out Rb.", "No moments survive from a start with parallel spins.", "The band gap is indirect, from the zone-boundary point k = (0, 0.5, 0.5) to a point near k = (0.5, 0, −0.26). The least direct gap lies at a point near k = (0.12, 0.43, 0.14). Here k is in the reciprocal axes of the conventional cell."], "on_the_method": {"known_error": "On compounds with a large volume per atom in our tests, it missed measured formation enthalpies by 0.06 eV per atom and volumes by 1.7% on average. Its competing phases and elements may have used any of our builds. Put on one zero, their energies agreed within 0.13 meV per atom in nine of ten, but about one magnetic run in fifty ended in another state."}}, "run_times": {"relaxation_and_ground_state": ["The learned potential PET-MAD, first guess at the structure, which DFT may not use (14 atoms): 14 s on 4 vCPUs (AMD EPYC).", "r²SCAN+rVV10 single point, 3 runs (14 atoms, 24 k-points): from 11 s to 28 s (spin-polarised) on 4 vCPUs (Intel Xeon), summing to 66 s.", "r²SCAN+rVV10 single point (14 atoms, 120 k-points): 14 s on 16 vCPUs (Intel Xeon).", "r²SCAN+rVV10 relaxation, 3 runs (14 atoms): from 6 s (24 k-points, 2 steps) to 17 s (20 k-points, 7 steps) on 16 vCPUs (Intel Xeon), summing to 35 s.", "r²SCAN+rVV10 single point with band energies, 2 runs (14 atoms, 24 k-points): 14 s (bands at 72 k-points) and 18 s (bands at 86 k-points) on 16 vCPUs (Intel Xeon).", "r²SCAN+rVV10+SOC single point with band energies, 2 runs (14 atoms, 24 k-points): 9 s (with a search for the band edges over many further k-points) and 24 s (bands at 17 k-points) on 16 vCPUs.", "Together these used 36 vCPU-minutes."]}}